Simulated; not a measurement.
{"formula": "Cs3Sn2Cl7", "space_group": "I4/mmm", "property": "Bader charges", "method": {"name": "r²SCAN+rVV10, with Bader's analysis of the density", "program": "our DFT code", "known_error": "In our tests on over 100 crystals, our DFT code's and VASP's mean charges of an element differed by 0.01 e in the median, and by about 0.3 e at most, in perchlorates, where our DFT code's match a calculation with all the electrons."}, "notes": ["A Bader charge is not an oxidation state: in a salt it's usually smaller, and in an alloy it also counts how the atoms share the space.", "Our own script averages the atoms' charges, and gives any maximum of the density on a bond between two like atoms of a non-metal or metalloid to those atoms.", "The values leave out spin–orbit coupling.", "The remaining notes are on the crystal's structure and ground state.", "The gap of a halide in r²SCAN+rVV10 is typically 25 to 35% too narrow, by our tests.", "With spin–orbit coupling a gap in r²SCAN+rVV10 is usually too narrow, so it needn't be nearer the real one than the gap without."], "values": {"mean_charges_e": {"Cs": 0.89, "Sn": 1.33, "Cl": -0.76}, "mean_basin_volumes_Å3": {"Cs": 40.7, "Sn": 20.6, "Cl": 35.2}}, "structure": {"cell": {"a": 5.513, "c": 28.03}, "sites": [["Cs", "2a", 0, 0, 0], ["Cs", "4e", 0, 0, 0.1806], ["Sn", "4e", 0, 0, 0.4], ["Cl", "2b", 0, 0, 0.5], ["Cl", "4e", 0, 0, 0.3014], ["Cl", "8g", 0, 0.5, 0.0959]], "relaxed_in": "r²SCAN+rVV10", "starting_structure": "a calculated one from the Alexandria database"}, "ground_state": {"method": "r²SCAN+rVV10", "program": "our DFT code", "energy_above_hull_meV_per_atom": 26, "magnetic_order": "none"}, "notes_on_the_results": {"notes": ["The basins leave out 4% of the cell, where the density is under 0.001 electrons per bohr³."]}, "run_times": {"this_property": ["Our DFT code, r²SCAN+rVV10 single point with Bader charges (12 atoms, 100 k-points): 26 s on 4 vCPUs (Intel Xeon)."]}}